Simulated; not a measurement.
{"material": "amorphous Ta₆₀Ba₂₀La₁₀Si₁₀ oxide", "nominal_atomic_percent": {"Ba": 6.56, "La": 3.28, "O": 67.21, "Si": 3.28, "Ta": 19.67}, "how_its_cells_were_made": "The learned potential PET-MAD-S 1.6 cooled 6 melts of about 98 atoms (starting temperature 3900 to 4500 K) at 86 to 99 K/ps, with its pressure corrected to DFT's, to 45% of their starting temperature, and then to 300 K in a few ps. VASP, in r²SCAN+rVV10 without spin, then relaxed each glass's atoms and volume at 0 K. Springs kept the hot anions from pairing. So fast a quench leaves more disorder than a real glass has, and the composition may really crystallise or unmix.", "cell": "Number 5 of 6. One cell's values scatter about the glass's.", "atoms_in_the_cell": {"Ba": 6, "La": 4, "O": 68, "Si": 3, "Ta": 20}, "structure": {"method": "A learned potential's quench, last relaxed in r²SCAN+rVV10 by our DFT code.", "cubic_cell_side_angstrom": 11.476, "positions_angstrom": {"Ba": [[7.7, 4.73, 10.31], [2.26, 5.67, 7.22], [10.3, 2.03, 1.58], [5.93, 11.28, 4.81], [3.6, 6.22, 10.83], [10.54, 0.09, 8.51]], "La": [[2.24, 0.53, 2.69], [3.72, 11.19, 10.99], [7.42, 8.82, 9.22], [7.75, 7.86, 3.54]], "O": [[6.16, 3.04, 3.58], [3.87, 11.0, 6.53], [5.5, 3.89, 0.35], [9.98, 6.37, 3.22], [5.68, 8.68, 4.44], [3.91, 2.46, 6.6], [10.46, 5.39, 0.99], [8.03, 11.19, 9.05], [6.33, 7.02, 10.65], [1.84, 1.32, 0.07], [7.36, 9.15, 0.18], [4.08, 1.5, 1.27], [3.51, 7.93, 8.77], [8.5, 4.58, 6.08], [5.79, 6.55, 5.98], [10.35, 1.55, 6.07], [5.84, 8.9, 7.12], [0.41, 9.47, 9.31], [8.36, 3.72, 1.11], [7.95, 6.6, 1.23], [0.09, 11.05, 2.12], [8.49, 7.59, 5.84], [4.15, 8.67, 0.11], [9.04, 11.23, 0.97], [10.85, 1.86, 10.46], [6.01, 3.53, 5.93], [11.17, 7.51, 6.85], [3.27, 4.56, 5.06], [10.07, 7.22, 10.23], [1.17, 5.41, 2.7], [10.22, 8.53, 1.57], [6.16, 0.17, 11.04], [3.11, 9.75, 3.78], [7.83, 10.13, 2.82], [10.23, 4.47, 9.75], [4.0, 3.99, 2.8], [6.6, 2.51, 9.33], [4.08, 4.25, 8.64], [4.29, 1.46, 8.92], [8.12, 6.75, 8.32], [2.77, 10.24, 1.36], [0.58, 9.55, 5.63], [2.2, 6.76, 4.84], [6.81, 1.34, 1.82], [1.31, 4.25, 10.77], [5.33, 10.3, 9.09], [0.78, 2.3, 3.54], [2.73, 10.77, 8.71], [5.88, 7.8, 1.87], [0.94, 6.91, 0.46], [1.71, 1.1, 6.02], [9.86, 9.09, 4.12], [7.44, 5.28, 3.63], [3.61, 8.36, 6.15], [6.54, 4.75, 7.98], [9.15, 10.72, 6.06], [3.99, 1.5, 4.12], [9.79, 0.36, 3.72], [9.31, 3.56, 3.55], [9.57, 9.08, 7.97], [0.92, 8.21, 3.18], [0.72, 3.93, 6.12], [3.5, 7.06, 2.46], [6.19, 1.04, 7.24], [1.51, 1.75, 8.58], [0.84, 6.5, 9.2], [7.99, 1.63, 5.11], [5.38, 10.42, 1.97]], "Si": [[5.23, 8.08, 5.84], [6.82, 7.64, 0.57], [9.29, 0.63, 5.21]], "Ta": [[3.02, 0.91, 7.5], [0.48, 2.35, 5.37], [11.28, 5.61, 10.64], [6.42, 0.61, 9.03], [9.96, 10.25, 2.43], [1.08, 2.41, 10.3], [11.07, 7.98, 8.8], [5.35, 2.74, 1.71], [3.99, 9.47, 7.95], [1.93, 8.66, 4.71], [2.81, 5.58, 3.4], [11.4, 7.06, 2.02], [7.09, 11.06, 1.18], [4.49, 3.15, 4.73], [9.99, 8.8, 6.01], [5.35, 3.16, 7.92], [7.78, 3.54, 4.64], [8.82, 5.1, 2.22], [4.13, 8.94, 1.92], [7.44, 5.96, 6.85]]}}, "density": {"method": "The volume that VASP's r²SCAN+rVV10 gave after the learned potential's quench.", "known_error": "It was 4% from the measured density (root mean square) in 45 oxide glasses and dense films.", "g_per_cm3": 6.78}, "thermal_conductivity": {"method": "Calculated by the harmonic theory of Allen and Feldman, in r²SCAN+rVV10 without spin, by our plane-wave PAW DFT code. That relaxed the cell's atoms again at its volume, to 0.003 eV/Å, and found its force constants by perturbation theory, at 500 eV and Γ. They were interpolated to 4×4×4 wavevectors, with the long-ranged forces of the Born charges. A mode's diffusivity sums its couplings to the others by the heat flux, and we gave that sum's delta function a Gaussian's standard deviation of 1 meV, which is four spacings of the lower half of the modes. The modes have Bose–Einstein statistics, and the structure is frozen at every temperature. Anharmonicity, the long free paths of sound waves, any electrons' heat and a film's interfaces are left out.", "known_error": "It usually reads low, and it failed its check on films. For about 55 bulk oxide glasses at room temperature, it gave a median 0.8 of the measured value, and 0.65 to 1.1 for eight in ten. About a quarter of those were measured as diffusivities, which we multiplied by our own heat capacities. For 19 oxide and nitride films the median was 0.8 too, but that range was 0.5 to 1.6, and it predicted the changes between one laboratory's films no better than assuming none. In–Zn and In–Ga–Zn oxides read 0.45 to 0.75, and no oxide of Hf or Zr could be checked. Other temperatures are nearly unchecked, and the cold values can be much lower still, as Si₃N₄'s was at 100 K.", "at_300_k_w_per_m_k": 0.562, "along_x_y_and_z_at_300_k_w_per_m_k": [0.502, 0.627, 0.558], "by_temperature_w_per_m_k": {"100 K": 0.318, "150 K": 0.41, "200 K": 0.476, "250 K": 0.525, "300 K": 0.562, "400 K": 0.61, "500 K": 0.637, "600 K": 0.655}}, "dielectric_response": {"method": "Perturbation theory in r²SCAN+rVV10 by our DFT code, on a shifted 2×2×2 mesh, with the ions' part from the harmonic modes at Γ. One soft mode can dominate that part in a cell.", "known_error": "These weren't themselves checked against measurements. In 356 oxide cells both constants were a median 2% above those of a method in VASP, whose static constant erred by about 25% against measured oxides. That one was 1.6 to 1.8 times too high for five of nine films with much La or Zr, and only 0.4 to 0.6 of the four highest measured constants, those of Nb₂O₅, SrTa₂O₆, LaLuO₃ and a bismuth borate.", "electronic_dielectric_constant": 3.76, "static_dielectric_constant": 16.1, "mean_born_charges_e": {"Ba": 2.92, "La": 4.26, "O": -2.24, "Si": 3.4, "Ta": 5.36}}, "run_times": ["r²SCAN+rVV10 relaxation, perturbation theory with a field and Allen–Feldman sums in our DFT code (101 atoms): 652 s on 16 vCPUs (AMD EPYC)."]}